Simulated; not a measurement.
{"fragment": "CH3N(CH3)CH2CHN(CH)CH3", "formula": "C6H13N2", "face": "CoAl(110)", "about": "Part of a network of reactions for the thermal atomic layer deposition of CoAl on itself. The slab was cut from the crystal at rev-vdW-DF2's lattice (a = 2.839 Å), and is 6.2 Å thick, with its lowest 50% of atoms held and Al and Co outermost. It's the face that NiAl and RhAl have lowest in rev-vdW-DF2, and its surface energy is 5% above that of CoAl's own lowest, (210), at the middle of the film's range of chemical potentials. In rev-vdW-DF2's tests of this slab with Cl, CO and an adatom, a finer k-mesh than the energies' moved an energy of adsorption by up to 0.02 eV (0.8%), a wider cell (where the site was the same) by 0.006 eV (0.3%), and more held layers by 0.04 eV (1.9%), where the percentages are of those energies' mean size. The clean slab has no moment in rev-vdW-DF2, but r²SCAN+rVV10 has a magnetic state that is 41 meV an atom lower, which isn't used.", "method": "Plane-wave PAW DFT. rev-vdW-DF2 made the structures and vibrations, from starts that learned potentials proposed, and r²SCAN+rVV10, optB88-vdW and RPBE are single points on those structures. optB88-vdW is close kin to rev-vdW-DF2, so their agreement shows little, and RPBE has no dispersion, so it binds large fragments too weakly. A star marks what is adsorbed. Each fragment is alone in its cell on a clean face, where a film that grows is crowded and rough. Energies are electronic, with no zero-point energy unless they say so. The slab is Al32Co32, with its lowest 32 atoms held, in a cell of 0.91 nm² by 25 Å, with a dipole correction. Its k-mesh is 2×2 shifted for structures and 3×3 shifted for energies, which are extrapolated from a Gaussian smearing of 0.2 eV. Each energy had a search for lower electronic states. rev-vdW-DF2's also tested for a magnet, and the other methods have spin only where it found one. Free molecules and solids were relaxed in rev-vdW-DF2 too, in cells and meshes of their own, and each method has one cutoff for them and the slab. Atoms count as bonded within 1.22 times the sum of their covalent radii plus 0.1 Å, and hollows of different stacking aren't told apart. Wavenumbers are with the slab held still, so by the reduced mass the stretch of a bond to one of its atoms is too low, by up to about half where that atom is much the lighter.", "search": "The learned potential PET-MAD relaxed 112 starts, which were made by docking it at random sites. It then tried 96 changes to the lowest. Another learned potential relaxed 144 more starts. DFT relaxed 5 of the proposed structures.", "known_errors": ["Against 9 binding energies of H, O and small molecules on Ru, Rh and Ir, derived from measurements, the mean absolute error was 0.33 eV (29% of the mean size) in rev-vdW-DF2, 0.49 (43%) in r²SCAN+rVV10, 0.33 (29%) in optB88-vdW and 0.29 (25%) in RPBE. In rev-vdW-DF2, all of them were too strong. RPBE's error is mostly that of NH₃ and two alkanes, which it binds too weakly or not at all. In rev-vdW-DF2, 7 differences between them of over 0.2 eV (0.61 on average) were 25% off, and 100% had the right sign. So rev-vdW-DF2 missed our pass mark (0.2 eV and 25%, with differences under 50% off and 85% right in sign). Trends between faces are barely tested. No measured case had a halogen, a precursor or a large ligand, or was on Mo or a compound.", "A random 75 early fragments were searched again, about three times as hard and from another seed. In rev-vdW-DF2 that found a state over 0.1 eV lower (3% of a mean formation energy) in 6 of them, by at most 0.8 eV. The larger ones among them had had about 50 to 65 starts on PET-MAD, where later ones have 112."], "first_starts_that_became_something_else_on_PET-MAD": {"cyclo[CH(CH2N(CH3)2)CHN(CH3)]*": 2}, "formation_energy_eV": {"reaction": "6 CH4(g) + 2 NH3(g) → CH3N(CH3)CH2CHN(CH)CH3* + 8.5 H2(g)", "rev-vdW-DF2": 5.09, "r²SCAN+rVV10": 5.75, "optB88-vdW": 5.03, "RPBE": 8.07, "range": "3.04 eV, 51% of their mean size (0.72 eV without RPBE)", "signs": "agree"}, "in_rev-vdW-DF2": {"bonded": "C to 1 Co (×2); N to 1 Al", "bonds_to_the_slab_Å": {"C1–Co(s)": [1.84], "C8–Co(s)": [2.03], "N13–Al(s)": [2.19]}, "own_bonds_Å": {"C1–N3": 1.34, "N3–C4": 1.47, "N3–C8": 1.49, "C8–C10": 1.54, "C10–N13": 1.48, "N13–C14": 1.48, "N13–C18": 1.48}, "bader_charge_e": -0.56, "bader_charges_e": {"C1": 0.26, "N3": -1.11, "C4": 0.32, "C8": 0.11, "C10": 0.3, "N13": -1.1, "C14": 0.28, "C18": 0.28}, "work_function_eV": {"clean": 5.0, "with_it": 3.25}, "d_band_centre_of_the_bonded_atoms_when_clean_eV": -0.72, "largest_move_of_a_slab_atom_Å": 0.22, "wavenumbers_cm-1": "61 69 108 128 145 167 191 203 232 274 294 311 314 354 394 445 478 509 565 702 819 856 872 915 963 1001 1017 1019 1072 1083 1084 1108 1153 1165 1224 1254 1282 1325 1332 1375 1379 1404 1413 1417 1427 1428 1434 1438 1442 1472 2822 2881 2887 2896 2916 2920 2926 2958 2977 2986 3008 3013 3032", "poses_and_their_eV_above_it_on_the_structures_mesh": [["C to 1 Co (×2); N to 1 Al", 0.0], ["C to 1 Co (×2); N to 1 Al", 0.06], ["C to 1 Co (×2); N to 1 Co", 0.19], ["C to 1 Al and 1 Co; C to 1 Co; N to 1 Al", 0.27], ["C to 1 Al and 1 Co; C to 1 Co; N to 1 Co", 0.37]], "structure_Å": "C1 0.00 0.00 1.73; H2 -0.73 -0.56 2.34; N3 0.57 0.95 2.48; C4 0.04 1.28 3.80; H5 -0.47 2.26 3.76; H6 0.85 1.35 4.55; H7 -0.68 0.52 4.12; C8 1.69 1.79 1.99; H9 1.49 2.79 2.40; C10 2.93 1.23 2.72; H11 2.80 1.25 3.82; H12 3.08 0.17 2.43; N13 4.18 1.95 2.40; C14 5.33 1.25 3.02; H15 6.26 1.75 2.72; H16 5.36 0.22 2.64; H17 5.23 1.25 4.12; C18 4.12 3.33 2.93; H19 3.37 3.92 2.38; H20 3.87 3.31 4.01; H21 5.10 3.82 2.79; Co(s) 0.20 -0.37 -0.07; Co(s) 1.81 1.92 -0.04; Al(s) 4.28 1.94 0.22"}, "run_times": ["a search for a fragment's poses with the learned potential PET-MAD (85 atoms): 584 s on 16 vCPUs (AMD EPYC).", "relaxations with a learned potential, and not DFT (85 atoms): 46 s on one shared H100.", "rev-vdW-DF2 relaxation of a slab, 6 runs (64 to 85 atoms): 17 to 253 s each on 16 vCPUs (AMD EPYC, Intel Xeon).", "rev-vdW-DF2 single point on a slab, with a search for lower electronic states, 3 runs (64 to 85 atoms): 11 to 392 s each on 16 vCPUs (AMD EPYC).", "r²SCAN+rVV10 single point on a slab, with a search for lower electronic states, 2 runs (64 to 85 atoms): 66 to 102 s each on 16 vCPUs (AMD EPYC).", "optB88-vdW single point on a slab, with a search for lower electronic states, 2 runs (64 to 85 atoms): 23 to 48 s each on 16 vCPUs (AMD EPYC, Intel Xeon).", "RPBE single point on a slab, with a search for lower electronic states, 2 runs (64 to 85 atoms): 18 to 23 s each on 16 vCPUs (AMD EPYC).", "rev-vdW-DF2 force constants of an adsorbate by finite differences in the DFT code, 4 runs (85 atoms): 306 to 936 s each on 16 vCPUs (AMD EPYC, Intel Xeon)."]}